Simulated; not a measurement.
{"formula": "In3Ga7Sn2", "space_group": "P2/m", "property": "electric field gradients and quadrupole couplings", "method": {"name": "r²SCAN", "program": "dft", "known_error": "In our tests on 74 crystals, 83 quadrupole couplings of various elements lay typically 10% from the measured ones, and within 25% four times in five, though small ones can be far off."}, "notes": ["The gradients are for atoms at rest. Vzz is the tensor's principal value of largest size. A coupling is the size of eQVzz/h, for the isotope's tabulated quadrupole moment Q (Stone, IAEA, INDC(NDS)-0833, 2021). A site's number counts its element's sites in the structure's order.", "Spin–orbit coupling is left out, which can move the gradients at and beside In and Sn. In our tests it moved some heavy elements' by next to nothing, and Bi's in Bi₂Se₃ by over half.", "The remaining notes are on the crystal's structure and ground state.", "r²SCAN puts grey tin, the reference for Sn, about 0.1 eV per atom too far below white tin, the metal (against the real difference in Mehl et al., arXiv:2010.07168). So a metal's formation energy can be about 0.1 eV too high for each Sn atom, as our fit to measured intermetallics also finds, with a wide scatter. That changes its energy above the hull only where elemental Sn is a competing phase."], "caution": "Some of these results are doubtful; see the notes after them.", "values": {"sites": {"In1": {"Vzz_1e21_V_per_m2": -8.31, "asymmetry": 0.47, "isotope": "115In", "quadrupole_coupling_size_MHz": 155, "highest_NQR_line_MHz": 25.4}, "In2": {"Vzz_1e21_V_per_m2": 7.81, "asymmetry": 0.16, "isotope": "115In", "quadrupole_coupling_size_MHz": 146, "highest_NQR_line_MHz": 24.3}, "Ga1": {"Vzz_1e21_V_per_m2": -6.63, "asymmetry": 0.59, "Vzz_axis": "at 24° to its shortest bond (to Ga)", "isotope": "69Ga", "quadrupole_coupling_size_MHz": 27.4, "highest_NQR_line_MHz": 14.5}, "Ga2": {"Vzz_1e21_V_per_m2": -4.58, "asymmetry": 0.16, "Vzz_axis": "at 20° to its shortest bond (to Ga)", "isotope": "69Ga", "quadrupole_coupling_size_MHz": 18.9, "highest_NQR_line_MHz": 9.51}, "Ga3": {"Vzz_1e21_V_per_m2": -4.11, "asymmetry": 0.34, "Vzz_axis": "at 41° to its shortest bond (to In)", "isotope": "69Ga", "quadrupole_coupling_size_MHz": 17.0, "highest_NQR_line_MHz": 8.65}, "Ga4": {"Vzz_1e21_V_per_m2": 3.3, "asymmetry": 0.75, "Vzz_axis": "at 70° to its shortest bond (to Ga)", "isotope": "69Ga", "quadrupole_coupling_size_MHz": 13.6, "highest_NQR_line_MHz": 7.43}, "Sn": {"Vzz_1e21_V_per_m2": -3.7, "asymmetry": 0.37}}}, "structure": {"cell": {"a": 4.094, "b": 4.017, "c": 16.701, "beta": 94.94}, "sites": [["In", "1a", 0, 0, 0], ["In", "2n", 0.2388, 0.5, 0.6024], ["Ga", "1e", 0.5, 0.5, 0], ["Ga", "2m", 0.2424, 0, 0.4499], ["Ga", "2m", 0.1564, 0, 0.8401], ["Ga", "2n", 0.329, 0.5, 0.1485], ["Sn", "2m", 0.3884, 0, 0.2783]], "relaxed_in": "r²SCAN", "starting_structure": "a calculated one from the Alexandria database"}, "ground_state": {"method": "r²SCAN", "program": "dft", "energy_above_hull_meV_per_atom": 141, "magnetic_order": "none"}, "notes_on_the_results": {"notes": ["At Ga3, a coarser mesh of k-points changes the gradient by 6%.", "By Löwdin's projections, Ga1's p orbital along the axis of Vzz holds 0.74 electrons, and the two across it 0.59 each on average; Ga2's p orbital along the axis of Vzz holds 0.72 electrons, and the two across it 0.65 each on average; Ga3's p orbital along the axis of Vzz holds 0.68 electrons, and the two across it 0.61 each on average. These counts move charge from anions to cations, so they compare only between sites with like neighbours, and to about 0.03 electron. In our tests an imbalance of under 0.2 electron followed the gradient poorly.", "At In1, In2 and Sn, a coarser mesh of k-points may change the gradient by up to a quarter, or by 0.04 × 10²¹ V/m² where it is small.", "The remaining notes are on the crystal's structure and ground state.", "The crystal's relaxation moved far from the starting structure."]}, "run_times": {"this_property": ["r²SCAN single point with electric field gradients, 2 runs (12 atoms): 14 s (336 k-points) and 29 s (702 k-points) on 16 vCPUs (AMD EPYC).", "r²SCAN single point (12 atoms, 336 k-points): 19 s on 16 vCPUs (AMD EPYC).", "Together these used 17 vCPU-minutes."]}}